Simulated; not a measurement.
{"material": "A free film of monoclinic (P2₁/c) ZrO2 with (101) faces, 8 layers of cations thick, at its crystal's own lattice, bare", "series": ["A free film of ZrO2, about 1.5 nm thick, at its crystal's own lattice, bare. What changes is the phase and its face.", "A free film of a compound in the phase monoclinic (P2₁/c) with (101) faces, 8 layers of cations thick, at its crystal's own lattice, bare. What changes is the compound.", "A free film of ZrO2 with faces that come from the fluorite cube's {110}, 8 layers of cations thick, at its crystal's own lattice, bare. What changes is the phase and its face.", "A free film of monoclinic (P2₁/c) ZrO2 with (101) faces, at its crystal's own lattice, bare. What changes is the thickness.", "A free film of monoclinic (P2₁/c) ZrO2 with (101) faces, 8 layers of cations thick, at its crystal's own lattice, with both faces ended alike. What changes is the ending."], "method": "Plane-wave PAW DFT in VASP 6.6.1, with static nuclei and a 600 eV cutoff, on a neutral periodic film of Zr16O32 with 14 Å of vacuum and a dipole correction. It was cut from the crystal's r²SCAN+rVV10 structure (indexed on a cell of 5.130, 5.234 and 5.291 Å at 90.0°, 99.1° and 90.0°), with a face of 5.234 × 7.933 Å at 90.0°. Energies are on a 2×1 k-mesh that is shifted off Γ. Levels are on a 2×2 one with Γ, which can miss a band's edge, and so are HSE06's energies, as differences from r²SCAN+rVV10's. One-shot HSE06 is HSE06's energy and levels on r²SCAN+rVV10's orbitals, without self-consistency. There is no vibrational energy, substrate or electrode. The learned potential PET-MAD, with an electrostatic term of ours, relaxed 687 arrangements of a face on 3 cuts of the crystal, with the inside held, and then 27 whole films. It also relaxed 6 starts made from the forms that like films take at another thickness or strain, in a smaller cell or in a like compound. With steps from PET-MAD, r²SCAN+rVV10 relaxed 1 structure. No larger cell was searched, and no other phase unless this film or a like one fell into it. Every atom was free, with no symmetry. The other functionals' values are single points on that structure and on its crystal's. By our own marks, a film keeps its phase if at most a twentieth of its middle layers' bonds break, as few are new, and as vectors they lie within 0.42 Å of the crystal's on average. A bond that moves by over 1.2 Å counts as broken.", "known_errors": ["r²SCAN+rVV10's bare surface energies, as means over Wulff shapes, against 17 measured on oxides, nearly all by calorimetry on powders: 28% off on average (our mark is 25%), and 7 are too large in size; the changes between them are 79% off (mark 50%), and 37 of 49 go the right way. This missed our marks. The measurements disagree too: monoclinic ZrO2 has 3.45 J/m² by its heat of solution (Radha et al., 2009), and 1.93 by that of adsorbing water (Drazin and Castro, 2015).", "r²SCAN+rVV10's shifts of the outer atoms, against 18 from diffraction on TiO2, Al2O3, MgO and ZnO: 64% off on average (our mark is 40%), and 12 are too large in size; 16 of 18 have the right sign. This missed our marks.", "The crystals' ionisation energies in HSE06, one-shot or self-consistent, against 9 from photoemission on oxides and GaN: 7% off on average (our mark is 10%), and 3 are too large in size; the changes between them are 71% off (mark 50%), and 24 of 27 go the right way. This missed our marks.", "A search with twice the effort, from another seed, found a lower form, by over 0.02 J/m², in 0 of 40 bare films that keep their phase. The largest gain was 0.00 J/m², or 0% of their mean surface energy.", "The records give the forms so found, but a film with no such start may have missed as much.", "In PBEsol, Quantum ESPRESSO's energies for each area differ from VASP's by 1.1% on average, in 82 of our bare films.", "On average over the 319 of our bare ZrO2 films that had both, one-shot HSE06 differs from self-consistent HSE06 by 0.2% in the energy for each area, +0.05 eV (+0.6%) in the ionisation energy and +0.12 eV (+2.4%) in the gap."], "thickness_at_the_crystal's_density_nm": 1.35, "r²SCAN+rVV10_phase": "Of the 84 bonds that its middle has as cut, it has broken 2, and it has made 0 new. As vectors they lie 0.22 Å from the crystal's. The coordination there is 6.6. So it keeps its phase.", "energies": {"about": "The film's energy over that of its crystal, for the area of its two faces, so it's their mean.", "surface_energy_J_per_m2": {"r²SCAN+rVV10": 1.929, "r²SCAN": 1.696, "PBEsol": 1.61, "LDA": 1.858, "one-shot HSE06": 1.574, "HSE06": 1.575, "spread_as_percent_of_the_main_value": 18}, "the_compound's_usual_phase": "monoclinic (P2₁/c)", "the_film's_energy_over_that_phase's_crystal_meV_per_cation": {"r²SCAN+rVV10": 624.8, "r²SCAN": 549.2, "PBEsol": 521.4, "LDA": 601.9, "one-shot HSE06": 509.8, "HSE06": 510.0}}, "r²SCAN+rVV10_stress": {"about": "The film's stress beyond its crystal's, as the mean of its two faces. It's positive where a face would shrink, and x is along the cell's first axis.", "surface_stress_N_per_m": {"xx": 1.69, "yy": -0.25, "xy": 0.03}}, "levels_eV": {"the_top's_vacuum_over_the_bottom's": {"r²SCAN+rVV10": -0.01, "r²SCAN": -0.01, "PBEsol": -0.01, "LDA": -0.01, "HSE06": -0.01}, "about_the_edges": "Against the vacuum beside each face. The film's own edges are its last filled and first empty levels, wherever in the film they lie. The crystal's edges are those of the bulk, placed by the mean potential at the middle layers' cations, so they leave out surface states and confinement.", "the_film's_own_edges": {"r²SCAN+rVV10": {"top": {"ionisation_energy": 6.32, "electron_affinity": 1.93}, "bottom": {"ionisation_energy": 6.33, "electron_affinity": 1.94}, "gap": 4.39}, "one-shot HSE06": {"top": {"ionisation_energy": 7.05, "electron_affinity": 1.46}, "bottom": {"ionisation_energy": 7.06, "electron_affinity": 1.48}, "gap": 5.59}, "HSE06": {"top": {"ionisation_energy": 6.97, "electron_affinity": 1.49}, "bottom": {"ionisation_energy": 6.98, "electron_affinity": 1.51}, "gap": 5.47}}, "the_crystal's_edges": {"r²SCAN+rVV10": {"top": {"ionisation_energy": 6.19, "electron_affinity": 2.05}, "bottom": {"ionisation_energy": 6.2, "electron_affinity": 2.06}, "gap": 4.14}, "one-shot HSE06": {"top": {"ionisation_energy": 6.93, "electron_affinity": 1.61}, "bottom": {"ionisation_energy": 6.94, "electron_affinity": 1.62}, "gap": 5.31}, "HSE06": {"top": {"ionisation_energy": 6.85, "electron_affinity": 1.62}, "bottom": {"ionisation_energy": 6.86, "electron_affinity": 1.64}, "gap": 5.22}}}, "r²SCAN+rVV10_structure": {"about": "Coordinations are Hoppe's effective ones, with their weighted bond lengths. An anion's charge is Bader's, with its hydrogens'. A face's anions are those down to 1.2 Å under its outer layer of cations.", "space_group_within_0.05_A": "P2_1", "its_cut_leaves_two_like_faces": true, "the_crystal": {"coordination": 6.7, "bond_A": 2.143, "bader_charge_e": 2.67, "anions": ["4 O on 3 cations at 2.10 Å, -1.31 e", "4 O on 4 cations at 2.21 Å, -1.36 e"]}, "layers_of_cations_from_the_top": {"coordination": [4.8, 5.9, 6.7, 6.6, 6.6, 6.7, 5.9, 4.8], "bond_A": [2.036, 2.124, 2.14, 2.141, 2.141, 2.14, 2.125, 2.036], "bader_charge_e": [2.57, 2.66, 2.67, 2.67, 2.67, 2.67, 2.66, 2.57]}, "spacings_between_them_A": [1.245, 1.984, 1.623, 1.75, 1.623, 1.983, 1.245], "their_changes_from_the_crystal's_percent": [-26.3, 17.5, -3.9, 3.6, -3.9, 17.4, -26.3], "each_face's_anions_and_any_foreign_ones_inside": {"top": ["2 O on 2 cations at 1.99 Å, -1.27 e", "2 O on 3 cations at 2.14 Å, -1.32 e"], "bottom": ["2 O on 2 cations at 2.00 Å, -1.27 e", "2 O on 3 cations at 2.14 Å, -1.32 e"]}, "cell_A": [[5.234, 0.0, 0.0], [0.0, 7.933, 0.0], [0.0, 0.0, 26.7]], "fractional_positions": {"O": "0.7915 0.2309 0.7382; 0.2782 0.5995 0.7302; 0.2244 0.0128 0.7233; 0.7638 0.6275 0.7121; 0.2646 0.3409 0.6695; 0.7096 0.9544 0.6692; 0.7564 0.3664 0.6495; 0.3104 0.7648 0.6472; 0.2370 0.0851 0.6070; 0.8179 0.6996 0.6060; 0.1877 0.4954 0.5867; 0.7396 0.1084 0.5817; 0.6822 0.4393 0.5419; 0.2613 0.8298 0.5410; 0.3118 0.2370 0.5219; 0.7491 0.8454 0.5218; 0.2491 0.5713 0.4781; 0.8121 0.1800 0.4780; 0.7611 0.5868 0.4589; 0.1821 0.9773 0.4580; 0.2399 0.3084 0.4181; 0.6879 0.9211 0.4133; 0.3176 0.7173 0.3940; 0.7370 0.3317 0.3929; 0.8101 0.6521 0.3528; 0.2565 0.0505 0.3505; 0.2092 0.4624 0.3307; 0.7644 0.0757 0.3305; 0.2635 0.7892 0.2878; 0.7240 0.4040 0.2766; 0.7776 0.8175 0.2698; 0.2916 0.1859 0.2618", "Zr": "0.5625 0.4102 0.7158; 0.4598 0.8201 0.7132; 0.9848 0.1313 0.6778; 0.0450 0.5738 0.6579; 0.5503 0.8860 0.5939; 0.4582 0.3068 0.5932; 0.9584 0.6162 0.5343; 0.0404 0.0567 0.5312; 0.5402 0.3600 0.4688; 0.4586 0.8005 0.4656; 0.9580 0.1099 0.4068; 0.0503 0.5307 0.4060; 0.5447 0.8431 0.3420; 0.4848 0.2856 0.3222; 0.9591 0.5968 0.2868; 0.0625 0.0066 0.2842"}}, "run_times": ["a crystal's r²SCAN+rVV10 relaxation in VASP, with steps from PET-MAD, 10 runs (12 to 24 atoms): 274 to 1,537 s each on 16 vCPUs (AMD EPYC, Intel Xeon).", "a search of the faces with the learned potential PET-MAD, 3 runs (48 atoms): 159 to 519 s each on 16 vCPUs (Intel Xeon).", "a film's r²SCAN+rVV10 relaxation in VASP, with steps from PET-MAD (48 atoms): 404 s on 16 vCPUs (AMD EPYC).", "relaxations with the learned potential PET-MAD, 2 runs (48 atoms): 33 to 37 s each on 8 vCPUs (AMD EPYC, Intel Xeon).", "a film's single points in VASP, in r²SCAN+rVV10, r²SCAN, PBEsol and the LDA, with Bader's charges by critic2 (48 atoms): 501 s on 16 vCPUs (Intel Xeon).", "a film's one-shot HSE06 single point in VASP, after one in r²SCAN+rVV10 (48 atoms): 1,406 s on 16 vCPUs (AMD EPYC).", "a film's HSE06 single point in VASP, after one in r²SCAN+rVV10 (48 atoms): 3,985 s on 32 vCPUs (AMD EPYC).", "a crystal's single points in VASP, in r²SCAN+rVV10, r²SCAN, PBEsol and the LDA, with Bader's charges by critic2 (12 atoms): 164 s on 8 vCPUs (Intel Xeon).", "a crystal's one-shot HSE06 single point in VASP, after one in r²SCAN+rVV10, 2 runs (12 atoms): 175 to 197 s each on 8 vCPUs (AMD EPYC, Intel Xeon).", "a crystal's HSE06 single point in VASP, after one in r²SCAN+rVV10, 2 runs (12 atoms): 811 to 1,148 s each on 32 vCPUs (AMD EPYC).", "a crystal's single points in VASP, in r²SCAN+rVV10, r²SCAN, PBEsol and the LDA, with Bader's charges by critic2 (12 atoms): 179 s on 16 vCPUs (AMD EPYC).", "a crystal's r²SCAN+rVV10 relaxation in VASP, with steps from PET-MAD, 2 runs (12 atoms): 330 to 446 s each on 8 vCPUs (Intel Xeon)."]}